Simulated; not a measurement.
{"film": "organosilicate glass (SiCOH) with one methyl group to each Si", "gas": "CO", "method": "Plane-wave PAW DFT in VASP 6.6.1, at Γ, in fixed periodic cells with one neutral molecule or atom of the gas. The learned potential PET-MAD-S 1.6, with D3, proposed the sites and paths, and chose the optimiser's steps. Any structure here was then relaxed on r²SCAN+rVV10's own forces, with a cutoff of 400 eV and VASP's standard PAW datasets for most non-metals. Those settings also gave the vibrations, and leave multiple bonds such as N₂'s about 1% too long. Energies are single points at those structures, with more accurate datasets and a cutoff of 600 eV, in r²SCAN+rVV10, rev-vdW-DF2, PBE0-D3(BJ) and r²SCAN. The last lacks long-range dispersion, and any of them may prefer another site or path than the first's. Spin is assumed to be absent. Energies have no zero-point or thermal term, unless they say so.", "cells": "The film is modelled by 5 periodic cells, with no surface, which were chosen from 12 for a low energy and a wide gap. Each was built from chosen groups, with no dangling bond, by Wooten, Winer and Weaire's bond switching on our own rough springs, at a chosen 1.3 g/cm³, so its chemistry is assumed, and a deposited film has more defects. The learned potential PET-MAD-S 1.6 then relaxed each, with or without a brief anneal, and kept whichever of 70 or more local disturbances lowered it, and r²SCAN+rVV10 relaxed it to zero stress. This case tried 5 of them, with their atoms relaxed again in VASP.", "check_against_measurements": "This case has no verdict of its own. r²SCAN+rVV10's medians, with zero-point energy, were compared with measurements by marks that were set beforehand. For He, Ne, H₂, O₂, Ar and N₂ in plain, melt-quenched amorphous SiO₂ they're 0.07 eV from silica glass's heats of solution on average, and five bind too strongly. That passes the mark of 0.1 eV, but is 64% of their mean size, so it shows little more than that they're small. SiO₂ of ordinary density that was built by bond switching does the same.", "known_errors": "These are in r²SCAN+rVV10, with percentages of the values' mean size. A case's cells scatter by 0.12 eV (33%) on average, as a standard deviation, so a median of five is itself rough. In cells of 22 films, nearly all of light elements, eight k-points, relaxing at the final settings, or single points in a second code (our DFT code) each moved the value by at most 0.006 eV (under 2%) on average, as did eight copies of the cell with one molecule, in the learned potential. A harder search from another seed found a site more than 0.05 eV lower in 1 of 30 cells, by 0.38 eV (57% of that one).", "film_alone": {"atoms_in_a_cell": {"Si": 22, "C": 22, "O": 33, "H": 66}, "density_g_per_cm3": 1.49, "median_gap_at_Γ_eV": {"r²SCAN+rVV10": 5.89, "rev-vdW-DF2": 5.12, "PBE0-D3(BJ)": 7.6, "r²SCAN": 6.04}}, "definitions": "A cell's energy of solution is that of moving one molecule or atom from the vacuum to the lowest site found in that cell, and is negative where it binds. The gas has to stay whole, with no new covalent bond, though it may bind to a metal's ion, and H₂O, NH₃, HF and H₂ to any cation. The potential relaxed it from dozens of starts in each cell, and r²SCAN+rVV10 from the lowest few of those. A real film also has rare sites that cells so small lack, which could hold the first of a gas more tightly. The gas's vibrations are harmonic, with the film held. One whose force constant is negative or under 0.05 eV/Å² is listed as soft, and is raised to that wherever it's used. The film's strain energy is that of its atoms as they stand, with the gas taken away, minus the relaxed film's. Two of the film's atoms count as bonded up to 0.33 Å beyond their covalent radii's sum, but not a metal to a metal, Si or Ge, nor two cations that only share an edge. A bond is listed as broken or made only if their distance also changes by more than 0.5 Å.", "cells_with_a_value": 5, "free_gas_in_r²SCAN+rVV10": {"bonds_Å": [1.135], "wavenumbers_per_cm": [2190]}, "median_energy_of_solution_eV": {"r²SCAN+rVV10": -0.25, "rev-vdW-DF2": -0.2, "PBE0-D3(BJ)": -0.22, "r²SCAN": -0.03}, "methods_with_dispersion_agree": {"on_the_sign": true, "spread_eV": 0.05, "as_a_percent_of_r²SCAN+rVV10's": 20}, "r²SCAN+rVV10's_median_with_the_gas's_zero-point_energy_eV": -0.22, "by_cell": {"cell 1": {"energy_above_the_free_gas_eV": {"r²SCAN+rVV10": -0.26, "rev-vdW-DF2": -0.23, "PBE0-D3(BJ)": -0.25, "r²SCAN": -0.05}, "r²SCAN+rVV10": {"zero-point_energy_above_the_free_gas's_eV": 0.03, "gas's_wavenumbers_per_cm": [60, 80, 90, 130, 150, 2180], "gas's_bonds_Å": [1.137], "nearest_contacts_Å": "O···H 2.52, O···H 2.55, C···H 2.67, C···H 2.73, C···H 2.88, O···H 2.89", "gas's_Bader_charge": -0.01, "from_its_centre_to_the_untouched_film's_nearest_atom_Å": 2.7, "film's_largest_move_Å": "H 0.31", "film's_strain_energy_eV": 0.02, "film's_bonds_changed": "none", "gas's_atoms_from_its_centre_Å": "O 0.08 0.07 0.48; C -0.11 -0.09 -0.63", "film's_atoms_within_4_Å_of_that_centre": "H -0.14 -1.84 2.11; H -1.35 1.75 1.76; H -2.75 0.58 -0.77; H -1.73 -2.03 -1.51; O 2.50 -1.27 -1.47; O 2.61 1.33 -1.39; H -1.14 1.59 -2.74; O 2.91 1.17 1.23; H 0.56 0.79 3.23; H -1.20 -3.22 -0.31; O 1.51 -3.22 -0.03; H 0.52 2.19 -2.75; O 1.63 3.23 0.12; Si 2.89 2.19 -0.04; C -2.04 -2.92 -0.94; C 0.29 -2.77 2.49; O -3.24 -1.55 1.27; Si 3.19 0.01 -2.16; Si 2.19 -2.86 -1.46; H 0.16 -2.67 -2.83; C -2.01 2.41 2.32; C -0.51 2.44 -3.01; C -3.80 0.87 -0.87"}}, "cell 2": {"energy_above_the_free_gas_eV": {"r²SCAN+rVV10": -0.2, "rev-vdW-DF2": -0.19, "PBE0-D3(BJ)": -0.19, "r²SCAN": 0.01}, "r²SCAN+rVV10": {"zero-point_energy_above_the_free_gas's_eV": 0.03, "gas's_wavenumbers_per_cm": [50, 80, 90, 110, 120, 2180], "gas's_bonds_Å": [1.137], "nearest_contacts_Å": "O···H 2.52, O···H 2.64, C···H 2.74, O···H 2.81, C···H 2.85, C···H 2.93", "gas's_Bader_charge": -0.01, "from_its_centre_to_the_untouched_film's_nearest_atom_Å": 2.07, "film's_largest_move_Å": "H 0.77", "film's_strain_energy_eV": 0.06, "film's_bonds_changed": "none", "gas's_atoms_from_its_centre_Å": "O 0.46 -0.08 -0.15; C -0.61 0.11 0.20", "film's_atoms_within_4_Å_of_that_centre": "H -0.51 -1.51 -2.14; H 1.87 -1.36 1.49; H 0.48 2.83 0.29; H -1.03 2.69 -0.63; H 1.38 -2.74 -1.07; H 3.02 -1.03 -0.82; O 0.01 0.61 3.26; C -0.13 3.31 -0.48; H -3.15 -1.15 -0.08; H 2.88 1.81 0.14; C 2.15 -1.07 2.51; C -1.29 -1.74 -2.87; H 0.44 3.31 -1.42; H 2.72 -0.14 2.45; Si 0.67 -0.85 3.57; H -1.57 -0.81 -3.36; H -3.17 0.74 2.04; O -0.46 -1.97 3.27; H -2.54 -0.70 2.84"}}, "cell 3": {"energy_above_the_free_gas_eV": {"r²SCAN+rVV10": -0.25, "rev-vdW-DF2": -0.21, "PBE0-D3(BJ)": -0.22, "r²SCAN": -0.03}, "r²SCAN+rVV10": {"zero-point_energy_above_the_free_gas's_eV": 0.03, "gas's_wavenumbers_per_cm": [50, 70, 90, 100, 110, 2190], "gas's_bonds_Å": [1.135], "nearest_contacts_Å": "O···H 2.67, O···H 2.72, C···H 2.74, O···H 2.87, O···H 2.89, C···H 2.96", "gas's_Bader_charge": -0.01, "from_its_centre_to_the_untouched_film's_nearest_atom_Å": 2.43, "film's_largest_move_Å": "H 0.35", "film's_strain_energy_eV": 0.03, "film's_bonds_changed": "none", "gas's_atoms_from_its_centre_Å": "O 0.03 0.46 -0.14; C -0.04 -0.62 0.19", "film's_atoms_within_4_Å_of_that_centre": "H 0.30 0.34 2.74; H 1.22 -0.88 -2.37; H -0.81 1.00 -2.67; O -2.73 0.61 1.33; H 1.43 0.86 -2.64; H -0.22 2.98 -1.02; H 3.21 -0.51 0.44; O -3.06 -0.47 -1.07; H 1.92 -0.37 2.63; C 1.33 0.44 3.07; O 2.30 2.26 1.06; C 1.82 -0.13 -2.90; H -0.20 -2.64 -2.26; H -0.94 -3.19 1.34; H 1.68 -3.18 -0.66; C -1.82 1.33 -2.95; Si -3.72 -0.30 0.41; H 2.84 -0.18 -2.52; H -2.06 2.23 -2.38; Si 2.00 2.10 2.65; H 1.81 -2.82 2.11; O -1.51 2.41 2.75; H -1.65 -3.30 -1.49"}}, "cell 4": {"energy_above_the_free_gas_eV": {"r²SCAN+rVV10": -0.22, "rev-vdW-DF2": -0.2, "PBE0-D3(BJ)": -0.22, "r²SCAN": -0.03}, "r²SCAN+rVV10": {"zero-point_energy_above_the_free_gas's_eV": 0.02, "gas's_wavenumbers_per_cm": [40, 50, 80, 90, 140, 2170], "gas's_bonds_Å": [1.138], "nearest_contacts_Å": "O···H 2.62, C···H 2.85, C···H 2.88, C···H 3.01, C···H 3.11, O···H 3.13", "gas's_Bader_charge": -0.02, "from_its_centre_to_the_untouched_film's_nearest_atom_Å": 2.31, "film's_largest_move_Å": "H 1.72", "film's_strain_energy_eV": 0.03, "film's_bonds_changed": "none", "gas's_atoms_from_its_centre_Å": "O -0.11 0.22 0.42; C 0.15 -0.30 -0.56", "film's_atoms_within_4_Å_of_that_centre": "H -0.75 2.23 -1.52; H -1.48 -0.77 2.42; H 3.00 0.85 0.01; H 2.13 -2.24 0.64; H -2.22 1.30 -1.85; H 0.77 -3.07 -0.14; H 2.28 2.17 0.94; O -2.35 -2.31 -0.11; C -1.73 2.26 -2.01; H 2.95 -1.16 -1.62; C 3.00 1.94 0.15; O 1.96 1.71 -2.48; C 1.84 -3.14 0.09; C -2.40 -1.34 2.57; H -1.02 2.84 2.31; H -3.78 0.47 -0.13; O -2.66 -1.29 -2.52; H -0.35 0.18 3.95; Si -2.42 -2.80 1.44"}}, "cell 5": {"energy_above_the_free_gas_eV": {"r²SCAN+rVV10": -0.26, "rev-vdW-DF2": -0.18, "PBE0-D3(BJ)": -0.26, "r²SCAN": -0.05}, "r²SCAN+rVV10": {"zero-point_energy_above_the_free_gas's_eV": 0.03, "gas's_wavenumbers_per_cm": [70, 80, 90, 100, 150, 2180], "gas's_bonds_Å": [1.137], "nearest_contacts_Å": "O···H 2.65, O···H 2.68, C···H 2.75, C···H 2.83, O···H 2.95, O···H 2.96", "gas's_Bader_charge": -0.01, "from_its_centre_to_the_untouched_film's_nearest_atom_Å": 1.0, "film's_largest_move_Å": "H 3.31", "film's_strain_energy_eV": 0.05, "film's_bonds_changed": "none", "gas's_atoms_from_its_centre_Å": "O -0.39 0.29 0.06; C 0.52 -0.38 -0.08", "film's_atoms_within_4_Å_of_that_centre": "H -2.27 -0.92 1.53; H -0.63 1.75 2.26; H 1.29 2.29 -1.31; H 2.62 1.24 -0.79; O -0.83 -3.11 -0.41; H -0.60 3.23 -0.20; O -0.38 0.18 -3.30; O -2.65 -0.12 -2.01; H 3.14 -0.94 0.82; H -1.26 -2.13 2.32; O 1.20 -0.57 3.19; C -2.21 -1.99 1.80; C 2.38 2.17 -1.31; H 2.27 -2.75 -0.80; C -0.12 1.94 3.21; Si -1.91 0.69 -3.20; Si -2.31 -3.05 0.29; H 0.79 2.51 3.00"}}}, "run_times": ["r²SCAN+rVV10 relaxation and vibrations of the free gas, in VASP (2 atoms): 667 s on 16 vCPUs (AMD EPYC).", "single points in r²SCAN+rVV10, then rev-vdW-DF2, then r²SCAN, then PBE0-D3(BJ), in VASP, 15 runs (2 to 145 atoms): 187 to 1,635 s each on 16 vCPUs (AMD EPYC, Intel Xeon).", "r²SCAN+rVV10 relaxation of the film alone, in VASP, 12 runs (143 atoms): 229 to 992 s each on 16 vCPUs (AMD EPYC, Intel Xeon).", "the search for sites and paths with the learned potential PET-MAD-S 1.6, 5 runs (145 atoms): 5,686 to 10,713 s each on 16 vCPUs (AMD EPYC).", "r²SCAN+rVV10 relaxation of the gas at a site, in VASP, 20 runs (145 atoms): 213 to 910 s each on 16 vCPUs (AMD EPYC, Intel Xeon).", "r²SCAN+rVV10 search for the saddle at a top, in VASP, 49 runs (145 atoms): 405 to 2,328 s each on 16 vCPUs (AMD EPYC, Intel Xeon).", "r²SCAN+rVV10 relaxations from both sides of the highest top, in VASP, 4 runs (145 atoms): 1,151 to 2,046 s each on 16 vCPUs (AMD EPYC, Intel Xeon).", "single points in r²SCAN+rVV10, in VASP, 9 runs (143 atoms): 237 to 454 s each on 16 vCPUs (AMD EPYC, Intel Xeon).", "r²SCAN+rVV10 vibrations of the gas in the held film, in VASP, 9 runs (145 atoms): 645 to 916 s each on 16 vCPUs (AMD EPYC, Intel Xeon)."]}